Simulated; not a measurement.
{"formula": "MgZn3Se4", "space_group": "P-43m", "property": "a dopant's or impurity's charge states, levels and formation energy", "of": {"defect": "interstitial B"}, "series": ["Guests between the atoms in MgZn3Se4 (P-43m)", "B between the atoms in different crystals"], "results": {"r²SCAN": {"method": {"name": "r²SCAN supercell at one k-point, searched from several starting structures in PBEsol, corrected for its size, and set against HSE06's band edges, with the energies of the states that are stable or nearly so from a larger supercell of 96 atoms", "program": "VASP 6.6.1 for the supercells and the alignment of the band edges, and our DFT code for the host's permittivities, gap in HSE06 and competing phases, with our own scripts for the search, the relaxations and the size correction", "known_error": "As it's run here, against 10 measured levels of interstitials (all in Si or Ge), this method was 0.08 eV off on average, or 7% of the gap (18% at worst), where guessing mid-gap is 27% off. Any that it didn't find in the gap (2) count as at its edge. That passed our mark. The tests of the method as it's run here weren't blind: the calculation, and our rules for which values count, were refined after results on those cases had been seen, though nothing was fitted to them. Formation energies were checked only for 8 interstitial 3d metals in Si, and were 0.43 eV (16%) from measured ones on average, and mostly too low.", "formation_energies": "They are VASP's, all lowered by 0.02 eV, which is our DFT code's difference from it on single points at a charge of +1, each with its own elements. That is because VASP's PAW files here are lighter."}, "values": {"host_band_gap_in_HSE06_eV": 2.64, "stable_charges": [3, 1, 0, -1], "transition_levels": [{"charges": "+3/+1", "above_valence_band_eV": 0.91, "below_conduction_band_eV": 1.73}, {"charges": "+1/0", "above_valence_band_eV": 2.03, "below_conduction_band_eV": 0.61}, {"charges": "0/-1", "above_valence_band_eV": 2.32, "below_conduction_band_eV": 0.32}], "formation_energy_with_fermi_level_at_valence_band_top_eV": {"+3": 0.52, "+2": 1.72, "+1": 2.35, "0": 4.37, "-1": 6.7, "-2": 9.91}, "formation_energy_with_fermi_level_in_mid_gap_eV": 3.67, "growth_for_these_energies": {"favours_the_defect": "most", "chemical_potentials_from_elements_at_0_K_eV": {"B": 0.0}, "in_equilibrium_with": ["elemental B"]}, "unpaired_electrons": {"+3": 0, "+1": 0, "0": 1, "-1": 0}, "capture_of_a_carrier": {"charge_before": 3, "captures": "electron", "zero_phonon_line_eV": 1.44, "relaxation_energy_eV": 0.5, "mean_phonon_energy_meV": null, "huang_rhys_factor": null, "classical_barrier_to_nonradiative_capture_eV": null, "emission_peak_if_radiative_eV": 0.95, "emission_width_at_300_K_eV": null}}, "bader_charges": {"method": "Bader's partition of r²SCAN's density in our DFT code, on VASP's structures and spins, in units of e. They are usually much smaller than formal charges.", "by_the_cell's_charge": {"+3": {"guest": 0.84, "nearest_neighbours": [{"element": "Se", "count": 3, "mean_charge": -0.87, "in_the_perfect_crystal": -1.04}]}, "+1": {"guest": 0.5, "nearest_neighbours": [{"element": "Zn", "count": 1, "mean_charge": 0.65, "in_the_perfect_crystal": 0.84}, {"element": "Se", "count": 2, "mean_charge": -0.98, "in_the_perfect_crystal": -1.04}]}, "0": {"guest": 0.21, "nearest_neighbours": [{"element": "Zn", "count": 2, "mean_charge": 0.73, "in_the_perfect_crystal": 0.84}, {"element": "Se", "count": 1, "mean_charge": -1.08, "in_the_perfect_crystal": -1.04}]}, "−1": {"guest": 0.04, "nearest_neighbours": [{"element": "Zn", "count": 2, "mean_charge": 0.62, "in_the_perfect_crystal": 0.84}, {"element": "Se", "count": 1, "mean_charge": -1.13, "in_the_perfect_crystal": -1.04}]}}}, "second_code": {"method": "Our DFT code repeated the stable states in r²SCAN as single points on VASP's structures and spins, with its own PAW files and its own energies of the elements. It then searched each for a lower electronic state, with the spin free and the atoms held. The structures, the band edges, any change in a larger supercell and any hydrogen-like estimate are taken from the first calculation, so those aren't checked.", "levels_above_valence_band": {"(+3/+1)": {"VASP_eV": 0.91, "dft_eV": 0.92, "difference_as_percent_of_the_gap": 0.3}, "(+1/0)": {"VASP_eV": 2.03, "dft_eV": 2.05, "difference_as_percent_of_the_gap": 0.9}, "(0/−1)": {"VASP_eV": 2.32, "dft_eV": 2.31, "difference_as_percent_of_the_gap": -0.5}}, "formation_energy_from_the_elements_in_mid_gap": {"VASP_eV": 3.69, "dft_eV": 3.67, "difference_as_percent": -0.5}, "search_by_charge": {"+3": "It found no state more than 0.05 eV lower.", "+1": "It found no state more than 0.05 eV lower.", "0": "It found no state more than 0.05 eV lower.", "−1": "It found no state more than 0.05 eV lower."}}, "g0w0": {"method": "Our DFT code ran G₀W₀ from r²SCAN, without spin–orbit coupling, on the host's own cell, with a k-mesh of 3×3×3, and on the defect's closed shells, with the supercell's 48 sites and one k-point. A closed shell's quasiparticle gives the level with the atoms held, and our own code corrects that for the cell's size, taking its charge as a point. VASP's energy of the relaxation that follows is added where an electron leaves, and subtracted where one arrives. A level that takes several electrons at once is the mean of its steps. These levels weren't converged in the cell's size or checked against measurements, and a d or f level can depend strongly on the functional from which G₀W₀ starts.", "host's_gap_eV": 3.07, "levels": {"(+3/+1)": {"r²SCAN's_level_as_percent_of_HSE06's_gap": 35, "G₀W₀'s_level_above_its_valence_band_eV": 1.19, "as_percent_of_its_gap": 39, "steps": [{"from_charge": 3, "to_charge": 2, "G₀W₀'s_level_with_the_atoms_held_eV": 2.29, "r²SCAN's_relaxation_energy_eV": 0.5, "change_in_a_larger_supercell_eV": -0.13}, {"from_charge": 1, "to_charge": 2, "G₀W₀'s_level_with_the_atoms_held_eV": 0.29, "r²SCAN's_relaxation_energy_eV": 0.43, "change_in_a_larger_supercell_eV": 0.01}]}, "(+1/0)": {"r²SCAN's_level_as_percent_of_HSE06's_gap": 77, "G₀W₀'s_level_above_its_valence_band_eV": 2.46, "as_percent_of_its_gap": 80, "steps": [{"from_charge": 1, "to_charge": 0, "G₀W₀'s_level_with_the_atoms_held_eV": 3.04, "r²SCAN's_relaxation_energy_eV": 0.61, "change_in_a_larger_supercell_eV": 0.02}]}, "(0/−1)": {"r²SCAN's_level_as_percent_of_HSE06's_gap": 88, "G₀W₀'s_level_above_its_valence_band_eV": 2.57, "as_percent_of_its_gap": 84, "steps": [{"from_charge": -1, "to_charge": 0, "G₀W₀'s_level_with_the_atoms_held_eV": 1.99, "r²SCAN's_relaxation_energy_eV": 0.53, "change_in_a_larger_supercell_eV": 0.04}]}}}}, "HSE06": {"method": {"name": "HSE06 supercell at one k-point, with the atoms relaxed from where r²SCAN left them after a search in PBEsol, and corrected for its size, with r²SCAN's changes of energy in a larger supercell of 96 atoms", "program": "Our DFT code, after the semilocal runs in VASP 6.6.1, with our own scripts for the search, the relaxations and the size correction", "known_error": "As it's run here, against 9 measured levels of interstitials (all in Si or Ge), this method was 0.13 eV off on average, or 12% of the gap (28% at worst), where guessing mid-gap is 26% off. Any that it didn't find in the gap (2) count as at its edge. That missed our pass mark, since it lacked over a fifth of the levels. It gave no value for 1 more. The tests of the method as it's run here weren't blind: the calculation, and our rules for which values count, were refined after results on those cases had been seen, though nothing was fitted to them."}, "values": {"host_band_gap_eV": 2.64, "stable_charges": [3, 1, 0, -1], "transition_levels": [{"charges": "+3/+1", "above_valence_band_eV": 1.02, "below_conduction_band_eV": 1.62}, {"charges": "+1/0", "above_valence_band_eV": 2.17, "below_conduction_band_eV": 0.47}, {"charges": "0/-1", "above_valence_band_eV": 2.33, "below_conduction_band_eV": 0.31}]}}, "DD-RSH-CAM": {"method": {"name": "DD-RSH-CAM supercell at one k-point, with the atoms relaxed from where r²SCAN left them after a search in PBEsol, and corrected for its size, with r²SCAN's changes of energy in a larger supercell of 96 atoms", "program": "Our DFT code, after the semilocal runs in VASP 6.6.1, with our own scripts for the search, the relaxations and the size correction", "known_error": "As it's run here, against 9 measured levels of interstitials (all in Si or Ge), this method was 0.23 eV off on average, or 20% of the gap (54% at worst), and mostly too high, where guessing mid-gap is 26% off. Any that it didn't find in the gap (2) count as at its edge. That missed our pass mark, since it lacked over a fifth of the levels. It gave no value for 1 more. The tests of the method as it's run here weren't blind: the calculation, and our rules for which values count, were refined after results on those cases had been seen, though nothing was fitted to them."}, "values": {"host_band_gap_eV": 3.37, "stable_charges": [3, 1, 0, -1], "transition_levels": [{"charges": "+3/+1", "above_valence_band_eV": 1.42, "below_conduction_band_eV": 1.95}, {"charges": "+1/0", "above_valence_band_eV": 2.52, "below_conduction_band_eV": 0.85}, {"charges": "0/-1", "above_valence_band_eV": 2.83, "below_conduction_band_eV": 0.54}]}}}, "agreement": "The functionals r²SCAN, HSE06 and DD-RSH-CAM agree that this defect can turn positive (a donor level) or negative (an acceptor level), and that it is stable at a charge of +3, +1, 0 and −1. A level counts here however deep it is, and needn't dope the crystal. Of the levels that can be compared, (+3/+1) differs most: r²SCAN, HSE06 and DD-RSH-CAM put it 34%, 39% and 42% of the way up their gaps, and differ by 8% of the gap. These results aren't independent: the hybrids start from r²SCAN's structures and spins, or from each other's, and try no other charge, and r²SCAN takes HSE06's band edges.", "formation_energy_from_the_elements_in_mid_gap": {"about": "The guest comes from its element at 0 K, and any atom that it replaces returns to its own, so no compound limits their chemical potentials. The Fermi level is in the middle of HSE06's gap, and each method has its own lowest charge there. The elements have r²SCAN's structures and magnetic orders in each method, but for weak moments and moves worth under 0.05 eV, and any change that r²SCAN found in a larger supercell is added in each. Unless it's noted otherwise, the r²SCAN and rev-vdW-DF2 values are VASP's, shifted by our DFT code's difference from it on single points in r²SCAN. The HSE06 value comes from the same code and supercells as its levels, with no dispersion forces. The rev-vdW-DF2 value comes from single points in VASP on r²SCAN's structures and spins, at each charge within 0.5 eV of the lowest in r²SCAN. HSE06's and rev-vdW-DF2's formation energies haven't been checked against measurements.", "r²SCAN": {"program": "VASP, shifted towards our DFT code", "charge": 1, "energy_eV": 3.67}, "HSE06": {"program": "our DFT code", "charge": 1, "energy_eV": 3.8, "by_charge_with_fermi_level_at_valence_band_top_eV": {"+3": 0.45, "+1": 2.48, "0": 4.65, "−1": 6.98}}, "rev-vdW-DF2": {"program": "VASP, shifted towards our DFT code", "charge": 1, "energy_eV": 3.58}, "agreement": {"on_the_sign": "they agree", "spread_eV": 0.22, "spread_as_percent_of_the_mean_size": 6}}, "explaining_quantities": {"about": "These are for the first supercell, and the charges that came out stable, except those whose energy is only an estimate. Each functional relaxes from the last one's structure, and stops once it's predicted to gain under 8 meV more (16 in r²SCAN, after its first step), so distances may be a few hundredths of an Å off its own minimum, or still the last one's. One k-point can split bonds that should be equal, by as much as 6% for a soft centre in a narrow gap, and so a splitting of that size doesn't show a real distortion. A guest's move off its site may be false too. Orbitals are Kohn–Sham ones at the supercell's one k-point, which misses the band edges, and count from that functional's own valence-band top with no correction for the cell's charge, so they aren't transition levels. The nearest atoms needn't all be bonded.", "host_band_edges_on_r²SCAN's_structure_with_the_mean_potentials_aligned": {"r²SCAN": {"valence_band_top_eV": 0.0, "conduction_band_bottom_eV": 2.13}, "HSE06": {"valence_band_top_eV": -0.35, "conduction_band_bottom_eV": 2.29}}, "host_static_permittivity_in_r²SCAN_principal_values": [8.8, 8.8, 8.8], "r²SCAN": {"moments_and_shares": "within VASP's atomic spheres", "by_charge": {"+3": {"nearest_atoms_Å": {"Se": [1.98, 1.98, 1.99], "Mg": [2.84]}, "largest_move_of_a_host_atom_Å": 0.56, "the_cell's_moment_μB": 0, "highest_filled_orbital": {"eV": -0.47, "percent_on_the_guest": 0}, "lowest_empty_orbital": {"eV": 2.3, "percent_on_the_guest": 47}}, "+1": {"nearest_atoms_Å": {"Zn": [1.96], "Se": [1.99, 2.0, 3.58]}, "largest_move_of_a_host_atom_Å": 0.98, "the_cell's_moment_μB": 0, "highest_filled_orbital": {"eV": 0.66, "percent_on_the_guest": 22}, "lowest_empty_orbital": {"eV": 2.36, "percent_on_the_guest": 46}}, "0": {"nearest_atoms_Å": {"Se": [1.88], "Zn": [2.03, 2.16], "Mg": [3.31]}, "largest_move_of_a_host_atom_Å": 1.1, "the_cell's_moment_μB": 1, "moment_on_the_guest_μB": 0.2, "highest_filled_orbital": {"eV": 1.13, "percent_on_the_guest": 23}, "lowest_empty_orbital": {"eV": 1.99, "percent_on_the_guest": 22}}, "-1": {"nearest_atoms_Å": {"Se": [1.94], "Zn": [2.02, 2.02], "Mg": [3.07]}, "largest_move_of_a_host_atom_Å": 1.25, "the_cell's_moment_μB": 0, "highest_filled_orbital": {"eV": 1.53, "percent_on_the_guest": 22}, "lowest_empty_orbital": {"eV": 2.99, "percent_on_the_guest": 37}}}}, "HSE06": {"moments_and_shares": "Hirshfeld's and Voronoi's, in our DFT code", "by_charge": {"+3": {"nearest_atoms_Å": {"Se": [1.97, 1.97, 1.97], "Mg": [2.85]}, "largest_move_of_a_host_atom_Å": 0.55, "the_cell's_moment_μB": 0, "highest_filled_orbital": {"eV": -0.5, "percent_on_the_guest": 0}, "lowest_empty_orbital": {"eV": 2.88, "percent_on_the_guest": 43}}, "+1": {"nearest_atoms_Å": {"Zn": [1.97], "Se": [1.99, 1.99, 3.58]}, "largest_move_of_a_host_atom_Å": 0.98, "the_cell's_moment_μB": 0, "highest_filled_orbital": {"eV": 0.63, "percent_on_the_guest": 24}, "lowest_empty_orbital": {"eV": 2.96, "percent_on_the_guest": 49}}, "0": {"nearest_atoms_Å": {"Se": [1.87], "Zn": [2.04, 2.17], "Mg": [3.33]}, "largest_move_of_a_host_atom_Å": 1.11, "the_cell's_moment_μB": 1, "moment_on_the_guest_μB": 0.27, "highest_filled_orbital": {"eV": 1.17, "percent_on_the_guest": 27}, "lowest_empty_orbital": {"eV": 2.58, "percent_on_the_guest": 26}}, "-1": {"nearest_atoms_Å": {"Se": [1.94], "Zn": [2.02, 2.03], "Mg": [3.09]}, "largest_move_of_a_host_atom_Å": 1.26, "the_cell's_moment_μB": 0, "highest_filled_orbital": {"eV": 1.61, "percent_on_the_guest": 26}, "lowest_empty_orbital": {"eV": 3.63, "percent_on_the_guest": 38}}}}, "DD-RSH-CAM": {"moments_and_shares": "Hirshfeld's and Voronoi's, in our DFT code", "by_charge": {"+3": {"nearest_atoms_Å": {"Se": [1.97, 1.97, 1.97], "Mg": [2.85]}, "largest_move_of_a_host_atom_Å": 0.53, "the_cell's_moment_μB": 0, "highest_filled_orbital": {"eV": -0.51, "percent_on_the_guest": 0}, "lowest_empty_orbital": {"eV": 3.45, "percent_on_the_guest": 43}}, "+1": {"nearest_atoms_Å": {"Zn": [1.98], "Se": [1.99, 1.99, 3.57]}, "largest_move_of_a_host_atom_Å": 1.02, "the_cell's_moment_μB": 0, "highest_filled_orbital": {"eV": 0.72, "percent_on_the_guest": 26}, "lowest_empty_orbital": {"eV": 3.58, "percent_on_the_guest": 49}}, "0": {"nearest_atoms_Å": {"Se": [1.87], "Zn": [2.06, 2.19], "Mg": [3.33]}, "largest_move_of_a_host_atom_Å": 1.1, "the_cell's_moment_μB": 1, "moment_on_the_guest_μB": 0.29, "highest_filled_orbital": {"eV": 1.31, "percent_on_the_guest": 28}, "lowest_empty_orbital": {"eV": 3.28, "percent_on_the_guest": 27}}, "-1": {"nearest_atoms_Å": {"Se": [1.94], "Zn": [2.04, 2.05], "Mg": [3.09]}, "largest_move_of_a_host_atom_Å": 1.25, "the_cell's_moment_μB": 0, "highest_filled_orbital": {"eV": 1.85, "percent_on_the_guest": 27}, "lowest_empty_orbital": {"eV": 4.28, "percent_on_the_guest": 38}}}}}, "structure": {"host": {"relaxed_in": "r²SCAN", "relaxed_by": "our DFT code", "cell": {"a": 5.738}, "sites": [["Mg", "1a", 0, 0, 0], ["Zn", "3c", 0, 0.5, 0.5], ["Se", "4e", 0.2562, 0.2562, 0.2562]], "starting_structure": "an ordered model of a disordered alloy, made by putting other elements into a structure from the Materials Project or the Crystallography Open Database and relaxing it with the learned potential PET-OMat"}, "defect_in_r²SCAN": {"supercell_vectors_Å": [[-5.738, -5.738, 5.738], [-5.738, 5.738, 5.738], [-5.738, 0.0, -11.475]], "the_16_nearest_atoms_from_the_guest_by_charge_Å": {"+3": [["Se", 0.91, 1.5, -0.92], ["Se", -1.59, -0.81, -0.87], ["Se", 0.88, -0.81, 1.58], ["Mg", -0.42, -2.77, 0.42], ["Zn", -0.41, 0.4, -2.82], ["Zn", 2.84, 0.38, 0.41], ["Se", -1.96, 1.89, 1.91], ["Mg", -0.47, 3.29, 0.44], ["Zn", -0.51, 0.55, 3.32], ["Zn", -3.37, 0.54, 0.48], ["Zn", 2.39, -2.43, -2.42], ["Se", 3.94, -1.08, -1.09], ["Se", 1.08, -1.06, -3.95], ["Se", 1.08, -4.02, -1.11], ["Zn", -2.95, -2.2, 2.92], ["Se", 3.99, 1.83, 1.87]], "+1": [["Zn", -1.96, 0.02, 0.0], ["Se", 0.81, -1.31, -1.26], ["Se", 0.87, 1.26, 1.28], ["Se", -2.83, -1.54, 1.55], ["Zn", 2.09, 0.07, -2.93], ["Zn", 2.09, 2.95, -0.15], ["Se", -2.91, 1.55, -1.51], ["Zn", 2.13, -0.13, 2.96], ["Zn", 2.16, -2.98, 0.06], ["Mg", -1.0, -2.72, -2.67], ["Mg", -0.88, 2.73, 2.72], ["Mg", -0.93, -2.78, 2.74], ["Se", 3.47, -1.45, 1.4], ["Se", 3.46, 1.43, -1.47], ["Mg", -1.09, 2.81, -2.79], ["Se", 0.4, 1.3, -4.21]], "0": [["Se", 0.6, -1.75, -0.31], ["Zn", -1.32, 0.78, 1.33], ["Zn", 1.4, 0.83, -1.42], ["Mg", -1.48, -2.5, -1.59], ["Se", 0.09, 2.07, 2.91], ["Se", 2.94, 2.04, 0.07], ["Se", -2.92, 2.12, 0.04], ["Zn", 1.75, -2.67, 1.69], ["Se", 0.08, 2.12, -3.01], ["Se", -2.73, -0.77, 2.76], ["Mg", -1.37, 3.48, -1.43], ["Zn", 1.52, 3.46, 1.49], ["Se", -2.79, -0.78, -2.87], ["Se", 2.85, -0.72, -2.87], ["Se", 2.89, -0.83, 2.84], ["Zn", -4.21, 0.63, -1.41]], "-1": [["Se", 0.77, -1.78, -0.16], ["Zn", -1.28, 0.62, 1.42], ["Zn", 1.12, 0.94, -1.4], ["Mg", -1.36, -2.38, -1.38], ["Se", 2.82, 2.06, 0.2], ["Se", -2.92, 2.11, 0.18], ["Zn", 1.59, -2.72, 1.85], ["Se", -0.05, 2.1, 3.06], ["Se", 0.0, 2.28, -3.06], ["Se", 2.74, -0.64, -2.79], ["Mg", -1.42, 3.48, -1.33], ["Se", -2.79, -0.77, -2.74], ["Zn", 1.41, 3.45, 1.64], ["Se", -2.79, -0.78, 2.91], ["Se", 2.79, -0.84, 2.99], ["Zn", -4.2, 0.69, -1.3]]}}}, "notes": {"on all the methods": ["Charges from +3 to −3 were calculated, in a supercell of 48 atoms whose images lie 9.9 Å apart. There, at one mean-value k-point, away from Γ, VASP relaxed 212 defect structures with PBEsol, and then, with r²SCAN, the best at each charge that the defect held. A relaxation stops, often at its first step in the second functional, once it is predicted to gain under 4 meV more in the first or 8 meV in the second (16 after its first step), and that gain is counted. One that runs out of steps may have up to 50 meV left. The size correction (after Kumagai and Oba) uses a static permittivity of 8.8. Of the structures in PBEsol, 120 began from random places, at charges of +3, +2, +1, 0 and −1. An earlier best structure at each such charge was also relaxed further in PBEsol, towards a tolerance of 0.2 meV. Where PBEsol left other forms near the best there, the lowest few were relaxed in r²SCAN too. Last, 13 in PBEsol began from the best structure of a nearby charge. That stage, with its finds carried to nearby charges, lowered the first supercell's own state by 0.11 eV at +3. Since the first supercell's size can decide between close structures, four more of them, at charges of +3, 0 and −1, were relaxed in r²SCAN in a larger one too. No clearly lower state came of that.", "At a charge of −3 at least one starting structure didn't settle, or moved atoms too far out for this cell, and is left out.", "Only its likeliest places and some random ones were calculated, so a lower one may have been missed.", "A guest that takes a host atom's site, and leaves that atom between the others, can count as this defect too, but the search often misses such forms. The values aren't compared with those of the two as separate defects, which may cost less.", "Only the nearest neighbours are listed, so longer bonds may be left out.", "Every value leaves out spin–orbit coupling, which in r²SCAN narrows the host's gap by 0.12 eV (6%).", "The host was relaxed with its symmetry kept. On a coarser k-mesh that both codes took, VASP's gap with the supercell's PAW files differs from our DFT code's in HSE06 by −0.017 eV (−0.7%), and in DD-RSH-CAM by −0.040 eV (−1.2%).", "DD-RSH-CAM's share of exact exchange comes from the electronic permittivity in r²SCAN, and wasn't made self-consistent. Fitted to the screening in the random-phase approximation on r²SCAN's bands, its inverse range is 1.21 Å⁻¹.", "The search can still miss a lower structure. In 91 settled defects of a random sample, twelve further random starting structures at each charge that they held lowered the least energy at some Fermi level by over 0.1 eV in 11, in r²SCAN's first supercell. The median of those falls was 0.4 eV (17% of the gap), and the largest 1.9 eV. Counting unstable charges too, 27 of 424 states fell by over 0.1 eV. This record's search had one more round than was tested there, and how often that still misses a structure wasn't measured.", "At a charge of +3, the search's last stage replaced its earlier state, for a gain of under 0.5 eV. That earlier state could still be the lower in a larger supercell or a hybrid.", "To scale any error here, 0.1 eV is 3.8% of this crystal's gap in HSE06. The tests and other runs of ours that the methods' notes cite mostly used earlier builds of the programs."], "on r²SCAN": ["Aligned by the mean electrostatic potential, HSE06's valence-band top lies 0.35 eV below r²SCAN's, and its conduction-band bottom 0.17 eV above r²SCAN's, whose gap is 2.13 eV with the supercell's settings. Unless it is said below, a deep level stays put while those edges move, so its depth changes by that edge's shift.", "With r²SCAN, VASP also relaxed the states that are stable or nearly so in a larger supercell, of 96 atoms whose images lie 14.1 Å apart, and corrected them likewise. That changed their energies by +0.09 eV at +3, −0.04 eV at +2, −0.04 eV at +1, −0.02 eV at 0 and +0.02 eV at −1. The results include those changes, while the structures and the relaxation that follows a capture are the first cell's. Any other charge takes the change of the nearest one that was repeated. Counting from the valence-band top, the first cell alone gave (+3/+1) at 0.97 eV; (+1/0) at 2.01 eV; (0/−1) at 2.28 eV.", "The level (+3/+1) takes more than one electron at once (negative U), and there the charge +2 lies 0.28 eV higher.", "At a charge of +3, it has 3 Se at 1.98 Å. At a charge of +1, it has 1 Zn at 1.96 Å and 2 Se at 1.99 Å, and one Zn atom has moved 1.0 Å away from it. At a charge of 0, with one unpaired electron and 69% of the atoms' spin on one B, one Se and one Zn, it has 1 Se at 1.88 Å and 2 Zn at 2.03 to 2.16 Å, and one Se atom has moved 1.1 Å away from it. At a charge of −1, it has 1 Se at 1.94 Å and 2 Zn at 2.02 Å, and one Se atom has moved 1.2 Å away from it.", "At a charge of +3 the defect can capture an electron from the conduction-band bottom, which frees 1.44 eV. The atoms then rearrange, by 17.9 amu^½ Å in mass-weighted distance, and give 0.50 eV to phonons, so the emission peaks at 0.95 eV. An atom moves by 1.5 Å or more, even to the nearest copy of the final structure. Any error in HSE06's gap passes into these energies. So this capture's relaxation probably includes a step from one well to another, which one pair of parabolas doesn't describe, and no phonon energy, Huang–Rhys factor, barrier or width is given. This capture is at the level (+3/+2), 1.20 eV above the valence-band top and 1.44 eV below the conduction-band bottom. That isn't among the levels above, since the state at a charge of +2 misses being stable by 0.28 eV where it comes nearest. In that state, with one unpaired electron and 52% of the atoms' spin on one B and one Zn, it has 2 Se at 1.93 Å and 1 Zn at 2.07 Å, and one Zn atom has moved 1.0 Å away from it. In our tests of an earlier version of this method in GaN, emission peaks were 0.15 to 0.9 eV too low, or 4 to 26% of its gap.", "With the Fermi level at the valence-band top, the formation energy is 13.31 eV at a charge of −3. By these runs that charge is never stable, and in a larger cell the defect may not keep it.", "The size correction reaches 1.6 eV in the first supercell, so the energy at a charge of +3 is less sure. HSE06 often makes so wide a gap too narrow, by a few tenths of an eV or, in the widest, by over 2 eV, so levels may lie further from one edge or both than is given, and one just inside the true gap may be missed. The edges' error also passes into the formation energies of charged states, and of those with a shallow or localised carrier.", "The chemical potentials rest on energies at 0 K in r²SCAN, by our DFT code, of the elements, the host and any competing phases, each relaxed within its symmetry and searched for lower magnetic states in small cells. Those phases were picked from lists of known and predicted crystals by earlier calculations and learned potentials' estimates, so one may have been missed. Unmeasured cells that seem to be only the host with a little of the guest weren't counted."], "on HSE06": ["Our DFT code then relaxed the perfect cell and seven of the defect's structures in HSE06, on the same lattice. The perfect cell's atoms moved by up to 0.01 Å, which gained 0.00 eV, and the defect's structures were given the same moves beforehand. The valence-band top and the gap of 2.64 eV are HSE06's by our DFT code for the crystal's own cell, whose atoms were relaxed likewise, but on a k-mesh and with its symmetry kept. That hardly changed the gap.", "At each structure's end our DFT code searched for a lower electronic state, with the net spin free. The atoms were held in that search, so it can miss a state that is lower only once they have moved. For the states that count it found none more than 0.03 eV lower.", "With r²SCAN, VASP also relaxed the states that are stable or nearly so in a larger supercell, of 96 atoms whose images lie 14.1 Å apart, and corrected them likewise. That changed their energies by +0.09 eV at +3, −0.04 eV at +2, −0.04 eV at +1, −0.02 eV at 0 and +0.02 eV at −1. HSE06 wasn't run in that cell, and its energies at those charges are given the same changes. Any other charge takes the change of the nearest one that was repeated.", "As the Fermi level rises through the gap, the defect's charge goes from +3 to +1, then 0, then −1. (+3/+1) lies 1.02 eV above the valence-band top and 1.62 eV below the conduction-band bottom. It takes more than one electron at once (negative U), and there the charge +2 lies 0.44 eV higher. (+1/0) lies 2.17 eV above the valence-band top and 0.47 eV below the conduction-band bottom. (0/−1) lies 2.33 eV above the valence-band top and 0.31 eV below the conduction-band bottom.", "Counting from the valence-band top, the study from r²SCAN's energies, in the same gap, has (+3/+1) at 0.91 eV; (+1/0) at 2.03 eV; (0/−1) at 2.32 eV.", "At a charge of +3, it has 3 Se at 1.97 Å. At a charge of +1, it has 1 Zn at 1.97 Å and 2 Se at 1.99 Å, and one Zn atom has moved 1.0 Å away from it. At a charge of 0, with one unpaired electron and 66% of the atoms' spin on one B, one Se and one Zn, it has 1 Se at 1.87 Å and 2 Zn at 2.04 to 2.17 Å, and one Se atom has moved 1.1 Å away from it. At a charge of −1, it has 1 Se at 1.94 Å and 2 Zn at 2.03 Å, and one Se atom has moved 1.3 Å away from it.", "The defect's own relaxation in HSE06 gained 0.01 eV at +3, 0.02 eV at +2, 0.01 eV at +1, 0.01 eV at 0, 0.01 eV at −1, 0.01 eV at −2 and 0.01 eV at −3.", "The following capture's numbers are only for information, and aren't settled, since one of its two states isn't counted as stable. At a charge of +2 the defect can capture a hole from the valence-band top, which frees 1.46 eV. The atoms then rearrange, by 18.1 amu^½ Å in mass-weighted distance, and give 2.26 eV to phonons, which is more than that, so it gives off no light. Of that relaxation, 0.42 eV is the correction for the cell's size, mostly for the ions' polarisation beyond it. The motion and its forces are only those within the cell. An atom moves by 1.5 Å or more, even to the nearest copy of the final structure. Any error in HSE06's gap passes into these energies. So this capture's relaxation probably includes a step from one well to another, which one pair of parabolas doesn't describe, and no phonon energy, Huang–Rhys factor, barrier or width is given. The two charges' structures weren't found in matching places and orientations, and copies that are alike in the crystal can differ in energy in this supercell at its one k-point. So the final state was relaxed again from its copy nearest the initial structure, and ended 0.08 eV higher. The relaxation above is to the state as first found, and is unsure by at least that difference, which is 4% of it. This capture is at the level (+3/+2), 1.46 eV above the valence-band top and 1.18 eV below the conduction-band bottom. That isn't among the levels above, since the state at a charge of +2 misses being stable by 0.44 eV where it comes nearest. In that state, with one unpaired electron and 69% of the atoms' spin on one B, one Zn and two Se, it has 2 Se at 1.92 Å and 1 Zn at 2.09 Å, and one Zn atom has moved 1.1 Å away from it.", "The charge 0 is stable by only 0.08 eV, which is within this method's error, so it may not be stable at all. HSE06 often makes so wide a gap too narrow, by a few tenths of an eV or, in the widest, by over 2 eV, so levels may lie further from one edge or both than is given, and one just inside the true gap may be missed."], "on DD-RSH-CAM": ["Our DFT code then relaxed the perfect cell and seven of the defect's structures in DD-RSH-CAM, on the same lattice. The perfect cell's atoms moved by up to 0.02 Å, which gained 0.03 eV, and the defect's structures were given the same moves beforehand. The valence-band top and the gap of 3.37 eV are DD-RSH-CAM's by our DFT code for the crystal's own cell, whose atoms were relaxed likewise, but on a k-mesh and with its symmetry kept. That widened the gap by 0.01 eV. DD-RSH-CAM's share of exact exchange falls from 100% at short range to 17% at long range, which is the inverse of the crystal's electronic permittivity, and is half way between at 0.4 Å.", "At each structure's end our DFT code searched for a lower electronic state, with the net spin free. The atoms were held in that search, so it can miss a state that is lower only once they have moved. For the states that count it found none more than 0.03 eV lower.", "With r²SCAN, VASP also relaxed the states that are stable or nearly so in a larger supercell, of 96 atoms whose images lie 14.1 Å apart, and corrected them likewise. That changed their energies by +0.09 eV at +3, −0.04 eV at +2, −0.04 eV at +1, −0.02 eV at 0 and +0.02 eV at −1. DD-RSH-CAM wasn't run in that cell, and its energies at those charges are given the same changes. Any other charge takes the change of the nearest one that was repeated.", "As the Fermi level rises through the gap, the defect's charge goes from +3 to +1, then 0, then −1. (+3/+1) lies 1.42 eV above the valence-band top and 1.95 eV below the conduction-band bottom. It takes more than one electron at once (negative U), and there the charge +2 lies 0.46 eV higher. (+1/0) lies 2.52 eV above the valence-band top and 0.85 eV below the conduction-band bottom. (0/−1) lies 2.83 eV above the valence-band top and 0.54 eV below the conduction-band bottom.", "Counting from the valence-band top, the study from r²SCAN's energies, in HSE06's gap of 2.6 eV, has (+3/+1) at 0.91 eV; (+1/0) at 2.03 eV; (0/−1) at 2.32 eV. That puts (+3/+1) 1.73 eV, (+1/0) 0.61 eV and (0/−1) 0.32 eV below HSE06's conduction-band bottom.", "At a charge of +3, it has 3 Se at 1.97 Å. At a charge of +1, it has 1 Zn at 1.98 Å and 2 Se at 1.99 Å, and one Zn atom has moved 1.0 Å away from it. At a charge of 0, with one unpaired electron and 68% of the atoms' spin on one B, one Se and one Zn, it has 1 Se at 1.87 Å and 2 Zn at 2.06 to 2.19 Å, and one Se atom has moved 1.1 Å away from it. At a charge of −1, it has 1 Se at 1.94 Å and 2 Zn at 2.04 Å, and one Se atom has moved 1.3 Å away from it.", "At a charge of −3 it can rearrange, but the best such structure that was found misses being stable by 0.72 eV where it comes nearest: it has 1 Se at 2.04 Å, 3 Zn at 2.06 to 2.20 Å and 1 Mg at 2.27 Å, and one Zn atom has moved 1.7 Å towards it.", "The defect's own relaxation in DD-RSH-CAM gained 0.02 eV at +3, 0.05 eV at +2, 0.03 eV at +1, 0.03 eV at 0, 0.03 eV at −1, 0.03 eV at −2 and 0.05 eV at −3.", "The following capture's numbers are only for information, and aren't settled, since one of its two states isn't counted as stable. At a charge of +2 the defect can capture a hole from the valence-band top, which frees 1.87 eV. The atoms then rearrange, by 18.1 amu^½ Å in mass-weighted distance, and give 2.39 eV to phonons, which is more than that, so it gives off no light. Of that relaxation, 0.42 eV is the correction for the cell's size, mostly for the ions' polarisation beyond it. The motion and its forces are only those within the cell. An atom moves by 1.5 Å or more, even to the nearest copy of the final structure. Any error in DD-RSH-CAM's gap passes into these energies. So this capture's relaxation probably includes a step from one well to another, which one pair of parabolas doesn't describe, and no phonon energy, Huang–Rhys factor, barrier or width is given. The two charges' structures weren't found in matching places and orientations, and copies that are alike in the crystal can differ in energy in this supercell at its one k-point. So the final state was relaxed again from its copy nearest the initial structure, and ended 0.08 eV higher. The relaxation above is to the state as first found, and is unsure by at least that difference, which is 4% of it. This capture is at the level (+3/+2), 1.87 eV above the valence-band top and 1.50 eV below the conduction-band bottom. That isn't among the levels above, since the state at a charge of +2 misses being stable by 0.46 eV where it comes nearest. In that state, with one unpaired electron and 59% of the atoms' spin on one B, one Zn and one Se, it has 2 Se at 1.91 Å and 1 Zn at 2.14 Å, and one Zn atom has moved 1.1 Å away from it."]}, "run_times": ["HSE06 single point, with a search for lower states, in our DFT code, 2 runs (48 to 49 atoms): 151 to 303 s each on 8 vCPUs (Intel Xeon).", "HSE06 relaxation, with a search for lower states, in our DFT code, 9 runs (48 to 49 atoms): 173 to 1,046 s each on 8 vCPUs (AMD EPYC, Intel Xeon).", "HSE06 band edges of the host in our DFT code (8 atoms): 8 s on 16 vCPUs (AMD EPYC).", "HSE06 relaxation of the host's own cell in our DFT code (8 atoms): 14 s on 8 vCPUs (AMD EPYC).", "HSE06 band edges of the host in our DFT code (8 atoms): 13 s on 8 vCPUs (AMD EPYC).", "DD-RSH-CAM single point, with a search for lower states, in our DFT code, 2 runs (48 to 49 atoms): 120 to 296 s each on 8 vCPUs (Intel Xeon).", "DD-RSH-CAM relaxation, with a search for lower states, in our DFT code, 9 runs (48 to 49 atoms): 226 to 720 s each on 8 vCPUs (AMD EPYC, Intel Xeon).", "DD-RSH-CAM band edges of the host in our DFT code (8 atoms): 13 s on 16 vCPUs (AMD EPYC).", "DD-RSH-CAM relaxation of the host's own cell in our DFT code (8 atoms): 32 s on 8 vCPUs (Intel Xeon).", "DD-RSH-CAM band edges of the host in our DFT code (8 atoms): 18 s on 8 vCPUs (Intel Xeon).", "HSE06 single point of a reference in our DFT code (12 atoms): 18 s on 8 vCPUs (AMD EPYC).", "r²SCAN single point, with a search for lower states, in our DFT code, 5 runs (48 to 49 atoms): 37 to 155 s each on 8 vCPUs (AMD EPYC, Intel Xeon).", "r²SCAN single point of a reference in our DFT code (12 atoms): 4 s on 8 vCPUs (AMD EPYC).", "G₀W₀ of the host in our DFT code (8 atoms): 21 s on 16 vCPUs (Intel Xeon).", "G₀W₀ of a doped supercell in our DFT code, 3 runs (49 atoms): 130 to 152 s each on 16 vCPUs (AMD EPYC)."]}